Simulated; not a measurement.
{"formula": "K5EuMo4O16", "space_group": "P2/m", "property": "refractive index and optical absorption", "method": {"name": "r²SCAN by independent particles, moved to HSE06's gap, without excitons, local fields, phonons or spin–orbit coupling", "program": "dft", "known_error": "We have no test on magnets, and in our tests on 54 other crystals with direct gaps over 1.2 eV, it missed the refractive index measured below the gap by 3% on average."}, "notes": ["Spin–orbit coupling, which is left out, splits a partly filled f shell, and may change the gap and this spectrum markedly.", "The onsets share the error of HSE06's gap. We have no test on trivalent europium, whose empty 4f level may set the gap, and in our tests on three chalcogenides of divalent europium, whose gaps start from 4f levels, HSE06 was 1 to 1.5 eV narrower than the measured gap.", "Coordinates of k are in the reciprocal axes of the conventional cell.", "The remaining notes are on the crystal's structure and ground state.", "r²SCAN puts Eu's filled 4f levels too high, which narrows the gap of a compound of divalent Eu or closes it, and its volume can be 5% too small. It also binds trivalent Eu too weakly, by about 0.6 eV for each Eu atom beyond its usual error, in our test against measurement.", "Beside the open 4f shell of trivalent Ce, Eu or Yb, the gap in r²SCAN usually opens at the 4f levels, and was 4 to 8 times too narrow in our tests on five oxides.", "r²SCAN can choose the wrong magnetic order, or give one to a crystal that really has none."], "caution": "Some of these results are doubtful; see the notes after them.", "structure": {"cell": {"a": 7.779, "b": 6.078, "c": 9.557, "beta": 106.32}, "sites": [["K", "1a", 0, 0, 0], ["K", "2m", 0.418, 0, 0.812], ["K", "2n", 0.1524, 0.5, 0.7094], ["Eu", "1h", 0.5, 0.5, 0.5], ["Mo", "2m", 0.1911, 0, 0.4081], ["Mo", "2n", 0.2855, 0.5, 0.0952], ["O", "2m", 0.0435, 0, 0.6594], ["O", "2m", 0.2766, 0, 0.2595], ["O", "2n", 0.0964, 0.5, 0.1598], ["O", "2n", 0.4809, 0.5, 0.2543], ["O", "4o", 0.2789, 0.244, 0.5101], ["O", "4o", 0.2878, 0.2677, 0.9863]], "relaxed_in": "r²SCAN", "starting_structure": "a guess, made by putting other elements into another crystal's structure, and relaxing or resizing it with learned potentials"}, "values": {"refractive_index_at_long_wavelengths": 1.79, "electronic_permittivity": 3.2, "refractive_index_at_589_nm": 1.82, "refractive_index_at_589_nm_by_polarisation": {"along b": 1.8, "at 30° from a": 1.82, "at 14° from c": 1.84}, "birefringence_at_long_wavelengths": 0.035, "birefringence_at_589_nm": 0.038, "abbe_number": 34, "onset_of_direct_absorption_at_1_per_μm_eV": 3.39, "onset_above_band_gap_eV": 0.23, "onset_of_direct_absorption_at_10_per_μm_eV": 6.98, "direct_absorption_at_589_nm_per_μm": 0, "efficiency_of_an_ideal_solar_cell_0.5_μm_thick_by_direct_absorption_percent": 2.0}, "ground_state": {"method": "r²SCAN", "program": "dft", "energy_above_hull_meV_per_atom": 0, "magnetic_order": "ferromagnetic", "kind_of_order_is_decided_in_this_method": false}, "notes_on_the_results": {"notes": ["Every transition is moved up by 2.40 eV, which makes the least direct gap 3.16 eV, as in HSE06. That is also its band gap.", "The transition across r²SCAN's least direct gap, at the zone-boundary point k = (0.5, 0.5, −0.5), is forbidden or nearly so: its Kane energy 2|p|²/m is under 0.01 eV. No transition at that point up to 3.0 eV higher has a mean Kane energy of 1 eV.", "Some polarisation reaches 1 per μm at 3.18 eV, and at 3.53 eV all of them do, a spread of 0.35 eV. The first polarisation lies at 42° from c and the last along b, 90° apart. In between, the strongest absorption falls back to 0.89 per μm, at 3.37 eV.", "Up to 10 eV, the mean ε₂, smoothed by 0.1 eV, has peaks of 0.33 at 3.5 eV and 6.2 at 7.7 eV.", "Sunlight (AM1.5G) offers 1.2 mA/cm² above the band gap of 3.16 eV, of which a film 500 nm thick on a mirror, with no reflection at its front, absorbs 0.8. With only the radiative loss of a perfect absorber with that gap, a film's efficiency would be 2.0%. That is as uncertain as the absorption near the edge.", "The shift exceeds the gap that it corrects, so the strength of the absorption near the edge is uncertain. Where that absorption is strong, the index is uncertain too, even at long wavelengths. In a magnet one shift for all transitions is crude, and those within an ion's own shell, which colour many such crystals, are missing. r²SCAN misplaces the f levels of Eu, so the transitions from or to them are unreliable.", "The remaining notes are on the crystal's structure and ground state.", "Its Eu has a moment of about 6 μB, which marks it as trivalent, or nearly so. The real trivalent ion has no moment in its ground state, since its orbital moment, which is left out here, cancels its spin. r²SCAN also puts its one empty majority-spin 4f level at or just above the Fermi level, which closes any real gap or makes it far too narrow.", "The magnetic order is undecided, since the lowest states are too close to rank with confidence."]}, "run_times": {"this_property": ["HSE06 single point with band energies (26 atoms, 18 k-points, bands at 6 k-points, spin-polarised): 89 s on 16 vCPUs (Intel Xeon).", "r²SCAN single point with independent-particle optics (26 atoms, 96 k-points, 230 bands, k·p interpolation between the k-points, spin-polarised): 1.7 min on 16 vCPUs (Intel Xeon).", "r²SCAN single point with independent-particle optics (26 atoms, 96 k-points, 1 k-point for the optics, 67 empty bands, spin-polarised): 2.0 min on 16 vCPUs (Intel Xeon).", "Together these used 83 vCPU-minutes."]}}